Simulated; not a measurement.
{"formula": "Cu3Ag3Zn2", "space_group": "Amm2", "property": "optical response and colour of a metal", "method": {"name": "r²SCAN", "program": "dft", "known_error": "In our tests on 21 metals, its reflectance near 633 nm missed the measured one by 4 percentage points in the median, but by 19 to 28 in copper, TiN and AuAl₂, and in an earlier test by 38 in VN."}, "notes": ["The spectrum is that of independent particles, without local fields or spin–orbit coupling. The free electrons' damping isn't calculated, but taken as 0.1 eV. The transitions between bands are smeared by 0.1 eV, and their lifetimes, which would smooth peaks and dips, are left out.", "A reflectance is a flat surface's at normal incidence, and the colour is that of its mirror reflection in daylight. They and ε are means over polarisations. The film is free-standing and has that mean ε, and the sunlight is AM1.5G. The sphere is far smaller than the wavelength, and a value for a range is a mean over photon energy.", "r²SCAN puts the filled d bands of Cu and Ag too high, so any transitions from them begin too low, in a true metal by some tenths of an eV.", "The lowest plasmon is taken as the first energy at which ε₁ rises through zero with an ε₂ under 2, or under 5 if that zero is sharp."], "structure": {"cell": {"a": 4.437, "b": 5.488, "c": 9.388}, "sites": [["Cu", "2a", 0, 0, 0], ["Cu", "4e", 0.5, 0.2395, 0.0795], ["Ag", "2b", 0.5, 0, 0.3404], ["Ag", "4d", 0, 0.2466, 0.7455], ["Zn", "2a", 0, 0, 0.5038], ["Zn", "2b", 0.5, 0, 0.842]], "relaxed_in": "r²SCAN", "starting_structure": "a calculated one from the Open Quantum Materials Database"}, "values": {"unscreened_plasma_energy_of_free_electrons_eV": 7.94, "least_unscreened_plasma_energy_over_polarisations_eV": 7.31, "polarisation_of_plasmon_and_onset": "along a", "lowest_plasmon_eV": null, "interband_onset_eV": null, "reflectance_percent": {"450 nm": 63, "550 nm": 83, "633 nm": 90, "650 nm": 90}, "permittivity_at_633_nm": {"ε1": -20, "ε2": 5.8}, "interband_ε2": {"0.5 eV": 35, "0.75 eV": 17, "1 eV": 30, "1.25 eV": 28, "1.5 eV": 11, "2 eV": 4.7, "3 eV": 5.3, "5 eV": 4.1}, "plasmonic_quality_−ε1/ε2_at_633_nm": 3.4, "colour_CIELAB": {"L*": 93, "a*": -1, "b*": 16, "C*": 16}, "sunlight_absorbed_by_an_opaque_piece_percent": 16, "daylight_through_a_10_nm_film_percent": 43, "width_of_hyperbolic_range_eV": 0.0, "absorption_of_a_small_sphere_in_water_um2_per_um3": {"400 to 700 nm": 26, "700 to 1350 nm": 1.2}, "mean_interband_ε2_from_800_to_2500_nm": 23}, "ground_state": {"method": "r²SCAN", "program": "dft", "energy_above_hull_meV_per_atom": 99, "magnetic_order": "none"}, "notes_on_the_results": {"notes": ["The free electrons' plasma energy is 7.94 eV (8.9 along a, 7.3 along b and 7.5 along c). The plasmon is given for light polarised along a, where the crystal conducts best. That polarisation's ε₁ first rises through zero at 8.84 eV, but with an ε₂ of 2.0 that is too damped to count as a plasmon. With such a loss a zero counts only if its width is under a fifth of its energy, and this one's width is 6.33 eV. That polarisation has no plasmon up to 21 eV.", "Up to 8 eV, the mean ε₂ of the transitions between bands has local peaks of 35 at 1.1 eV and 6.2 at 3.6 eV. For light polarised along a, the ε₂ of the transitions between bands is already over 1 at 0.3 eV, the lowest energy that is looked at, so no onset is given. But it falls under 1 higher up. Counting only energies below 5 eV, it stays there longest from 1.37 eV, and that stretch ends at 2.04 eV.", "At 633 nm, depending on the polarisation, it reflects 95% along a, 86% along b and 87% along c, a contrast of 8 points by the unrounded values.", "The absorption of a small sphere of it in water has no strong, clear peak between 0.5 and 5 eV, but rises to 111 μm² per μm³ by 5 eV. The sphere's plasmon needs ε₁ near −3.5 and a small ε₂."]}, "run_times": {"this_property": ["r²SCAN single point with independent-particle optics (8 atoms, 480 k-points, 120-point k-mesh for the optics, 107 bands, k·p interpolation between the k-points): 76 s on 4 vCPUs (Intel Xeon)."]}}